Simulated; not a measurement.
{"formula": "Ca3Ag2Sn", "space_group": "P-3m1", "property": "Mössbauer parameters", "of": {"nucleus": "119Sn"}, "method": {"name": "r²SCAN", "program": "dft", "known_error": "In our tests its isomer shifts missed 27 measured ones by 0.12 mm/s on average, and its splittings were typically a quarter off, and too large for tin(II)."}, "notes": ["The parameters are for atoms at rest. Velocities are for the γ ray of 23.87 keV. The splitting has the sign of eQVzz, for the excited level's tabulated quadrupole moment Q of −132 mb (Stone, IAEA, INDC(NDS)-0833, 2021).", "The isomer shift is against CaSnO₃ or SnO₂, from the density at the nucleus by a straight line that is fitted to the measured shifts of 27 sites. How well it ranks similar crystals hasn't been tested.", "Spin–orbit coupling is left out, which can move the gradients at and beside Sn. In our tests it moved some heavy elements' by next to nothing, and Bi's in Bi₂Se₃ by over half."], "values": {"sites": {"Sn": {"isomer_shift_mm_per_s": 1.96, "quadrupole_splitting_mm_per_s": 0.02}}}, "structure": {"cell": {"a": 5.269, "c": 12.967}, "sites": [["Ca", "2c", 0, 0, 0.247], ["Ca", "2d", "1/3", "2/3", 0.0802], ["Ca", "2d", "1/3", "2/3", 0.5813], ["Ag", "1a", 0, 0, 0], ["Ag", "1b", 0, 0, 0.5], ["Ag", "2d", "1/3", "2/3", 0.8335], ["Sn", "2d", "1/3", "2/3", 0.3282]], "relaxed_in": "r²SCAN", "starting_structure": "a calculated one from the Alexandria database"}, "ground_state": {"method": "r²SCAN", "program": "dft", "energy_above_hull_meV_per_atom": 38, "magnetic_order": "none"}, "notes_on_the_results": {"notes": ["At Sn, a coarser mesh of k-points changes the quadrupole splitting by 0.01 mm/s.", "So its gradient, in 10²¹ V/m², isn't given as a value: Vzz = −0.184 along c (towards a neighbouring Ca) and η = 0.", "By Löwdin's projections, Sn's valence shell holds 1.47 s and 3.56 p electrons, of which the p orbital along the axis of Vzz holds 1.19 electrons, and the two across it 1.19 each on average. These counts move charge from anions to cations, so they compare only between sites with like neighbours, and to about 0.03 electron. In our tests an imbalance of under 0.2 electron followed the gradient poorly. In a few test crystals an s electron was worth about +3.6 mm/s of shift, and a p electron −0.4."]}, "run_times": {"this_property": ["r²SCAN single point with electric field gradients, 2 runs (12 atoms): 10 s (400 k-points) and 15 s (576 k-points) on 16 vCPUs (AMD EPYC).", "r²SCAN single point (12 atoms, 400 k-points): 16 s on 16 vCPUs (AMD EPYC).", "Together these used 11 vCPU-minutes."]}}